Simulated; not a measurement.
{"formula": "CrMo2Se4S2", "space_group": "Pc", "property": "lattice thermal conductivity", "of": {"temperature_K": 600}, "method": {"name": "the phonons' Boltzmann equation with three-phonon, four-phonon and isotope scattering but none by electrons or spins, and wave-like tunnelling between branches, on forces from r²SCAN+rVV10", "program": "The DFT code, phono3py 4.13 and FourPhonon 1.3, with our own scripts for the force constants", "known_error": "In our test on six metals, against the lattice's part in published calculations that have the electrons' scattering, three came within 15% and three were about 2 to 4 times too high, and four carbides and nitrides that we checked for their high values were 4 to 9 times too high."}, "notes": ["The conductivity is a mean over directions, for the perfect lattice as it is at 0 K, whether or not that survives to this temperature.", "The force constants were fitted to the forces in 70 randomly displaced supercells, without the long-range forces of Born charges, which need a gap.", "Across weak bonds the value is the least sure: in three layered crystals, other random supercells moved it by 11 to 24%, and the ratio of the best direction to the worst by up to 37%.", "The forces are those of the antiferromagnetic state that was calculated, at 0 K. Heat that the spins carry is left out, and so is their scattering of phonons. That scattering would lower the lattice's part, above all where the spins are disordered.", "The strongest bonds set the cubic forces' share, which says little of a loosely held atom.", "The carriers' medians are weighted by the heat that each mode carries, and that of the free path needn't be the product of the other two. These medians follow whichever modes still carry the heat, so more scattering can raise them.", "The carriers' speed along a direction is only its part that way, and the figures that name no direction are of the mean.", "Branches are counted from the lowest at each wavevector.", "The phonons' mesh has 405 wavevectors, and a listed mode's share of the heat is that of all its equivalent wavevectors together. The modes nearest Γ also stand for the longer waves that the mesh misses, so their shares, and those of the lowest frequencies, depend on the mesh.", "Tunnelling between branches is in the conductivity, and is left out of the shares of the heat and of the medians.", "The grains' walls are taken to scatter every phonon. The values by axis within one grain include tunnelling.", "The crystal is taken as perfectly ordered, and any mixing of its elements on one kind of site, as in a solid solution, would usually lower the conductivity, and greatly if their masses differ widely.", "An element's sites are numbered in the order in which the structure lists them.", "The heat capacity and the diffusivity too are the vibrations' alone.", "The supercells' electrons are smeared by 0.2 eV, which weakens any anomaly that comes from the Fermi surface.", "Wavevectors q are in the reciprocal axes of the conventional cell.", "The remaining notes are on the crystal's structure and ground state.", "Without a U, r²SCAN+rVV10 can turn an insulating sulfide or selenide with moments into a metal, as r²SCAN did GaV₄S₈ in our tests, though most such metals had no gap in HSE06 either.", "r²SCAN+rVV10 can give a metal moments that are too large, or that the real one lacks, and can choose the wrong order."], "caution": "Some of these results are doubtful; see the notes after them.", "values": {"conductivity_W_per_m_K": 15, "conductivity_by_axis_W_per_m_K": {"a": 0.83, "b": 23, "c": 22}, "principal_conductivities_W_per_m_K": [0.6, 22, 23], "isotopically_pure_conductivity_W_per_m_K": 16, "conductivity_in_100_nm_grains_W_per_m_K": 9.1, "conductivity_by_axis_within_one_100_nm_grain_W_per_m_K": {"a": 0.42, "b": 14, "c": 13}, "frequency_below_which_heat_is_carried_in_100_nm_grains_cm-1": {"50%": 87, "90%": 148}, "percent_of_heat_by_the_lowest_three_branches_in_100_nm_grains": 31, "lattice_thermal_diffusivity_mm2_per_s": 7.3, "isochoric_heat_capacity_MJ_per_m3_K": 2.08, "heat_carriers": {"median_free_path_nm": 62, "median_speed_km_per_s": 3.0, "median_lifetime_ps": 14, "percent_of_heat_capacity_that_carries_half_the_heat": 2.7}, "heat_carriers_along_the_best_direction": {"median_speed_km_per_s": 2.7, "median_lifetime_ps": 14, "percent_of_heat_capacity_that_carries_half_the_heat": 1.7}, "heat_carriers_along_the_worst_direction": {"median_speed_km_per_s": 1.4, "median_lifetime_ps": 64, "percent_of_heat_capacity_that_carries_half_the_heat": 0.04}, "frequency_below_which_heat_is_carried_cm-1": {"50%": 71, "90%": 135}, "percent_of_heat_by_frequency_cm-1": {"0 to 40": 23, "40 to 60": 18, "60 to 80": 19, "80 to 100": 11, "100 to 120": 12, "120 to 140": 10, "140 to 160": 3, "over 160": 5}, "percent_of_heat_by_branch": {"1": 12, "2": 13, "3": 10, "4": 8, "5": 12, "6": 4, "7 to 54": 42}, "modes_that_carry_the_most_heat": [{"branch": 5, "at": "q = (0, 1/15, 0)", "equivalent_wavevectors": 2, "frequency_cm-1": 36, "speed_km_per_s": 5.1, "lifetime_ps": 96, "percent_of_heat": 2.3}, {"branch": 7, "at": "q = (0, 1/15, 1/9)", "equivalent_wavevectors": 4, "frequency_cm-1": 50, "speed_km_per_s": 5.0, "lifetime_ps": 44, "percent_of_heat": 1.6}, {"branch": 5, "at": "q = (0, 0, 1/9)", "equivalent_wavevectors": 2, "frequency_cm-1": 35, "speed_km_per_s": 5.0, "lifetime_ps": 75, "percent_of_heat": 1.6}, {"branch": 5, "at": "q = (1/3, 0, −1/9)", "equivalent_wavevectors": 2, "frequency_cm-1": 36, "speed_km_per_s": 4.9, "lifetime_ps": 70, "percent_of_heat": 1.3}, {"branch": 5, "at": "q = (1/3, 1/15, 0)", "equivalent_wavevectors": 4, "frequency_cm-1": 37, "speed_km_per_s": 4.3, "lifetime_ps": 44, "percent_of_heat": 1.2}, {"branch": 2, "at": "q = (0, 1/15, 0)", "equivalent_wavevectors": 2, "frequency_cm-1": 23, "speed_km_per_s": 3.4, "lifetime_ps": 93, "percent_of_heat": 1.0}, {"branch": 2, "at": "q = (0, 0, 1/9)", "equivalent_wavevectors": 2, "frequency_cm-1": 22, "speed_km_per_s": 3.3, "lifetime_ps": 100, "percent_of_heat": 0.9}, {"branch": 2, "at": "q = (1/3, 1/15, 0)", "equivalent_wavevectors": 4, "frequency_cm-1": 25, "speed_km_per_s": 3.1, "lifetime_ps": 64, "percent_of_heat": 0.9}], "heat_capacity_weighted_anharmonic_linewidth_percent_of_frequency": 0.87, "cubic_forces_at_classical_thermal_displacements_percent_of_harmonic": 18, "four_phonon_percent_of_heat_carrying_phonons_scattering": 5, "tunnelling_percent_of_conductivity": 1}, "structure": {"cell": {"a": 19.024, "b": 3.267, "c": 5.654, "beta": 95.69}, "sites": [["Cr", "2a", 0, 0.2468, 0], ["Mo", "2a", 0.3255, 0.25, 0.7762], ["Mo", "2a", 0.6719, 0.25, 0.5584], ["Se", "2a", 0.2373, 0.2499, 0.4134], ["Se", "2a", 0.4137, 0.25, 0.4722], ["Se", "2a", 0.5838, 0.25, 0.8624], ["Se", "2a", 0.7602, 0.2498, 0.9213], ["S", "2a", 0.0749, 0.2537, 0.6918], ["S", "2a", 0.9249, 0.2535, 0.6417]], "relaxed_in": "r²SCAN+rVV10", "starting_structure": "a calculated one from the Alexandria database"}, "ground_state": {"method": "r²SCAN+rVV10", "program": "dft", "energy_above_hull_meV_per_atom": 93, "magnetic_order": "antiferromagnetic"}, "notes_on_the_results": {"notes": ["The direction of the lowest principal value lies along the normal to b and c.", "In r²SCAN+rVV10 the crystal has no gap, or one of under 0.1 eV. Heat that electrons carry, which is most of a good metal's, is left out, and so is their scattering of phonons. In our test, InAs, InSb and black phosphorus, whose calculated gaps are under 0.1 eV, came within 13% of their measured conductivities. Cu, TiC and θ-TaN came within 15% of the lattice's part in published calculations that have that scattering, but W was 4 times as high. Al was about 2 to 3.5 times as high as published even without it. TiN, HfN, TaC and NbC, which were checked for their high values, were 4 to 9 times as high as published lattice parts.", "The conductivity would be 7% higher without four-phonon scattering, and 15% lower in the relaxation-time approximation.", "Our own correction for the longest sound waves, which phono3py's mesh samples poorly, gives 7% of the conductivity.", "By the fitted force constants, the lowest optical mode at Γ is 21 cm⁻¹, moving the atoms mostly along b, with 62% of its kinetic energy on Se (16% on Se4 and 16% on Se3) and 38% on Mo (19% on Mo2 and 18% on Mo1); and the lowest mode of the waves that double the cell, at q = (1/2, 0, 0), is 12 cm⁻¹, moving the atoms mostly along c, with 62% of its kinetic energy on Se (17% on Se3 and 16% on Se4) and 38% on Mo (20% on Mo2 and 18% on Mo1). Under 40 cm⁻¹ the fit can be off by tens of cm⁻¹, and can hide a weak instability. A mode can be low because its atoms are heavy, so these shares needn't show which atom is held most loosely.", "In its harmonic spectrum, by frozen waves, a mode at Γ or on the zone's boundary is too soft, beside the calculation's noise, to be sure of its frequency or that it's real.", "The remaining notes are on the crystal's structure and ground state.", "The crystal's structure is within 0.1 Å of space group R3m.", "The crystal's relaxation began in space group P3m1 with 9 atoms in the primitive cell, and didn't keep that symmetry.", "The ground state's Fermi level lies about 0.8 eV below a gap of about 0.6 eV, with 4 holes between them for every 36 atoms."]}, "run_times": {"this_property": ["Drawing of randomly displaced supercells: 4 s on 4 vCPUs (AMD EPYC).", "r²SCAN+rVV10 single point, 58 runs (spin-polarised): from 4.0 min (108 atoms, 12 k-points) to 14 min (144 atoms, 12 k-points) on 16 vCPUs (AMD EPYC), summing to 7.0 h.", "r²SCAN+rVV10 single point, 16 runs (180 atoms, spin-polarised): from 5.8 min (12 k-points) to 14 min (24 k-points) on 32 vCPUs, summing to 2.1 h.", "phono3py and FourPhonon, phonon Boltzmann transport with three-phonon scattering and randomly sampled four-phonon processes, after a fit of force constants to given forces (18 atoms, 405 three-phonon q-points): 20 min on 16 vCPUs (AMD EPYC).", "Together these used 184 vCPU-hours."]}}